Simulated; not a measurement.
{"formula": "Ti2Co3Si", "space_group": "P6_3/mmc", "property": "Raman spectrum", "method": {"name": "harmonic modes at Γ, from force constants by displacements in r²SCAN", "program": "The DFT code, with our own scripts for the modes and their symmetries", "known_error": "In our tests on 8 metals, half of 23 measured Raman lines were met within 2.1%, but three were 13 to 15% off."}, "notes": ["The lines' areas aren't calculated.", "Scattering by magnons is left out.", "The k-points can move a metal's low modes far: in our tests a denser mesh raised one by half in one metal, and made a large imaginary one real in another.", "The remaining notes are on the crystal's structure and ground state.", "r²SCAN puts the magnetic metals Cr, Fe and Co too low in energy beside many of their compounds, so one that has been made can seem unstable, most of all where that element is among its competing phases."], "caution": "Some of these results are doubtful; see the notes after them.", "values": {"lines_allowed_by_symmetry": 7, "strongest_line_cm-1": null, "strongest_line_percent_of_area": null, "strongest_line_efficiency_1e-9_per_cm_per_sr": null, "total_efficiency_1e-9_per_cm_per_sr": null, "lines": [{"frequency_cm-1": 127, "symmetry": "E2g", "kinetic_energy_and_motion": "Co 99%"}, {"frequency_cm-1": 175, "symmetry": "E1g", "kinetic_energy_and_motion": "Co 100%"}, {"frequency_cm-1": 213, "symmetry": "E2g", "kinetic_energy_and_motion": "Ti 89%"}, {"frequency_cm-1": 218, "symmetry": "E1g", "kinetic_energy_and_motion": "Ti 100%"}, {"frequency_cm-1": 233, "symmetry": "A1g", "kinetic_energy_and_motion": "Ti 99%"}, {"frequency_cm-1": 285, "symmetry": "E2g", "kinetic_energy_and_motion": "Co 89%"}, {"frequency_cm-1": 371, "symmetry": "A1g", "kinetic_energy_and_motion": "Co 99%"}], "optical_modes_by_where_symmetry_allows_them": {"Raman": "2A1g + 2E1g + 3E2g", "infrared": "2A2u + 3E1u", "neither Raman nor infrared": "A2g + 2B1g + B1u + 3B2u + 3E2u"}}, "structure": {"cell": {"a": 4.785, "c": 7.295}, "sites": [["Ti", "4f", "1/3", "2/3", 0.061], ["Co", "6h", 0.8291, 0.6582, 0.25], ["Si", "2a", 0, 0, 0]], "relaxed_in": "r²SCAN", "starting_structure": "a calculated one from the Open Quantum Materials Database"}, "ground_state": {"method": "r²SCAN", "program": "dft", "energy_above_hull_meV_per_atom": 94, "magnetic_order": "ferromagnetic", "kind_of_order_is_decided_in_this_method": false}, "notes_on_the_results": {"notes": ["In r²SCAN the crystal has no gap, so any laser would be in resonance.", "Its stability wasn't tested further by a spectrum from frozen waves.", "The remaining notes are on the crystal's structure and ground state.", "The magnetic order is undecided, since the lowest states are too close to rank with confidence. DFT often gives a metal weak moments that the real one lacks, so this one's may not be real."]}, "run_times": {"this_property": ["r²SCAN finite-difference Γ-point phonons with their ground state (12 atoms, 847 k-points, spin-polarised): 40 min on 16 vCPUs (Intel Xeon)."]}}